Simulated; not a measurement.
{"formula": "Lu2Co2Al", "space_group": "Immm", "property": "electric field gradients and quadrupole couplings", "method": {"name": "r²SCAN", "program": "dft", "known_error": "In our tests on 74 crystals, none a known magnet or with a U, 83 quadrupole couplings lay typically 10% from the measured ones, but small ones can be far off, and in four salts with nearly degenerate d orbitals Fe's Mössbauer splittings were mostly 1.6 to 3 times too large."}, "notes": ["The gradients are for atoms at rest. Vzz is the tensor's principal value of largest size. A coupling is the size of eQVzz/h, for the isotope's tabulated quadrupole moment Q (Stone, IAEA, INDC(NDS)-0833, 2021).", "Spin–orbit coupling is left out, which can move the gradients at and beside Lu. In our tests it moved some heavy elements' by next to nothing, and Bi's in Bi₂Se₃ by over half.", "The gradients are those of the magnetic state, whose order, uneven filling of the orbitals or slight distortion can give a site a gradient or an asymmetry that the structure's symmetry forbids. Where it makes a site's atoms differ, the largest is given. An NQR line leaves out the hyperfine field of that order, which would split it.", "The remaining notes are on the crystal's structure and ground state.", "r²SCAN can give a metal moments that are too large, or that the real one lacks, and can choose the wrong order."], "caution": "Some of these results are doubtful; see the notes after them.", "values": {"sites": {"Lu": {"Vzz_1e21_V_per_m2": -14.2, "asymmetry": 0.8, "isotope": "175Lu", "quadrupole_coupling_size_MHz": 1196, "highest_NQR_line_MHz": 239}, "Co": {"Vzz_1e21_V_per_m2": 1.92, "asymmetry": 0.26, "isotope": "59Co", "quadrupole_coupling_size_MHz": 19.5, "highest_NQR_line_MHz": 4.15}, "Al": {"Vzz_1e21_V_per_m2": 3.1, "asymmetry": 0.78, "Vzz_axis": "along c", "isotope": "27Al", "quadrupole_coupling_size_MHz": 11.0, "highest_NQR_line_MHz": 3.01}}}, "structure": {"cell": {"a": 4.05, "b": 5.265, "c": 8.191}, "sites": [["Lu", "4i", 0, 0, 0.2941], ["Co", "4g", 0, 0.285, 0], ["Al", "2b", 0, 0.5, 0.5]], "relaxed_in": "r²SCAN", "starting_structure": "a calculated one, made by putting other elements into a structure from the Materials Project or the Crystallography Open Database and relaxing it with the learned potential PET-OMat"}, "ground_state": {"method": "r²SCAN", "program": "dft", "energy_above_hull_meV_per_atom": 0, "magnetic_order": "antiferromagnetic"}, "notes_on_the_results": {"notes": ["By Löwdin's projections, Al's p orbital along the axis of Vzz holds 0.81 electrons, and the two across it 0.88 each on average. These counts move charge from anions to cations, so they compare only between sites with like neighbours, and to about 0.03 electron. In our tests an imbalance of under 0.2 electron followed the gradient poorly.", "At Lu and Co, a coarser mesh of k-points may change the gradient by up to a quarter, or by 0.04 × 10²¹ V/m² where it is small."]}, "run_times": {"this_property": ["r²SCAN single point with electric field gradients, 2 runs (10 atoms, spin-polarised): 2.8 min (1,024 k-points) and 5.4 min (2,304 k-points) on 16 vCPUs (Intel Xeon).", "r²SCAN single point (10 atoms, 576 k-points, spin-polarised): 54 s on 16 vCPUs (Intel Xeon).", "Together these used 2.4 vCPU-hours."]}}